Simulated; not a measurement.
{"formula": "UOCl", "space_group": "R-3m", "property": "one free layer's structure and bands, and the energy to peel it off the crystal", "method": {"name": "r²SCAN+rVV10", "program": "dft", "known_error": "Layers with moments or a Hubbard U are all but untested against measurement, and in our tests of r²SCAN+rVV10 on others its exfoliation energies lay within the wide scatter of measurements for three crystals and 35% under the one measurement for a fourth, and of gapless layers only graphene has been compared, whose work function it put 0.3 eV too low."}, "notes": ["The layer's values leave out spin–orbit coupling.", "The free layer keeps the order of spins that it has within the crystal, and no other was tried.", "Without a Hubbard U, r²SCAN can turn an insulating oxide or halide with moments into a metal, so the real layer may have a gap.", "With f moments and little or no gap, the free layer can settle with other f orbitals filled than the crystal has, which isn't checked directly, and which probably made an exfoliation energy about 75% too large in one test.", "The shortest contact between the crystal's layers is Cl–Cl.", "The layer was relaxed with about 14 Å of vacuum between its images, keeping its symmetry, and wasn't tested for distortions or unstable vibrations. Its cell is converged to about 0.3% by its stress, with any steps made between relaxations in fixed cells.", "The space group and the ground state are the bulk crystal's, as are the sizes of the errors in the later notes, though their warnings about the method hold for the layer too.", "The remaining notes are on the crystal's structure and ground state.", "A partly filled 5f shell has several states in r²SCAN, and a calculation can end in one that is up to 0.1 eV per atom above the lowest, with another gap and another ranking of the magnetic orders.", "The ground state's moments on uranium are the spins alone, without the orbital moments that spin–orbit coupling brings. The real moments on uranium, and their order, may be quite different, or they may vanish.", "The ground state's two gaps alone don't show whether spin–orbit coupling has inverted the bands.", "r²SCAN+rVV10 can give a metal moments that are too large, or that the real one lacks, and can choose the wrong order."], "caution": "The crystal's structure or ground state is in some doubt; see the notes after the results.", "values": {"exfoliation_energy_meV_per_Å2": 14.6, "exfoliation_energy_meV_per_atom": 32, "layer_band_gap_eV": 0.0, "layer_work_function_eV": 4.77, "layer_magnetic_order": "antiferromagnetic", "layer_thickness_between_outermost_nuclei_Å": 6.75, "layer_strain_when_freed_percent": 0.0, "layer_spacing_in_the_crystal_Å": 9.64, "shortest_contact_between_layers_Å": 3.66}, "structure": {"free_layer": {"layer_group_in_its_standard_setting": "p-3m1", "cell": {"a": 3.872, "b": 3.872, "gamma": 120.0}, "columns": ["element", "x", "y", "height_Å", "moment_within_its_sphere_μB"], "atoms": [["U", 0.3333, 0.6667, -1.509, -2.15], ["U", 0.6667, 0.3333, 1.509, 2.15], ["O", 0.6667, 0.3333, -0.935, 0.06], ["O", 0.3333, 0.6667, 0.935, -0.06], ["Cl", 0.0, 0.0, -3.377, -0.02], ["Cl", 0.0, 0.0, 3.377, 0.02]], "relaxed_in": "r²SCAN+rVV10"}, "bulk_crystal": {"cell": {"a": 3.872, "c": 28.908}, "sites": [["U", "6c", 0, 0, 0.2188], ["O", "6c", 0, 0, 0.1343], ["Cl", "6c", 0, 0, 0.3834]], "relaxed_in": "r²SCAN+rVV10", "starting_structure": "a calculated one from the Alexandria database"}}, "ground_state": {"method": "r²SCAN+rVV10", "program": "dft", "energy_above_hull_meV_per_atom": 58, "magnetic_order": "antiferromagnetic"}, "notes_on_the_results": {"notes": ["The layer's bands touch or nearly do, so in this method any gap is under 0.05 eV.", "The remaining notes are on the crystal's structure and ground state.", "The crystal lies 58 meV per atom above another structure of this formula, one built by analogy with a form of PuOCl, in space group P4/nmm.", "r²SCAN puts the filled 5f levels of uranium too high and the empty ones too low, which can close a gap. Such salts are usually insulators, so the real crystal may well have a gap."]}, "run_times": {"this_property": ["r²SCAN+rVV10 single point, 4 runs (6 atoms, 1,372 k-points, spin-polarised): 18 to 95 s each on 16 vCPUs, summing to 3.5 min.", "r²SCAN+rVV10 single point, 2 runs (6 atoms, spin-polarised, cell with vacuum): 26 s (64 k-points) and 47 s (196 k-points) on 4 vCPUs (Intel Xeon).", "r²SCAN+rVV10 relaxation in a fixed cell, 2 runs (6 atoms, 196 k-points, spin-polarised, cell with vacuum): 7 s (5 steps) and 25 s (4 steps) on 16 vCPUs.", "r²SCAN+rVV10 single point with band energies (6 atoms, 64 k-points, bands at 61 k-points, spin-polarised, cell with vacuum): 13 s on 16 vCPUs (Intel Xeon).", "r²SCAN+rVV10 single point with band energies (6 atoms, 64 k-points, bands at 6 k-points, spin-polarised, cell with vacuum): 21 s on 4 vCPUs (Intel Xeon).", "Together these used 73 vCPU-minutes."]}}